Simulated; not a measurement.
{"formula": "Ca4Al6WO16", "space_group": "I-43m", "property": "spin–orbit splittings at the band edges", "method": {"name": "r²SCAN with spin–orbit coupling", "program": "dft", "known_error": "In our tests on 11 semiconductors with no atom heavier than tellurium, r²SCAN's split-off energies were typically 5% under the measured ones (in Carrier and Wei, arXiv:cond-mat/0403409), while its gaps are usually too narrow, and its spin splittings have had only one test against measurement (Sakano et al., arXiv:1205.3005)."}, "notes": ["The bands, and so the gap, were made self-consistent with spin–orbit coupling, with no atom moved.", "The remaining notes are on the crystal's structure and ground state.", "A real form can lie above another if it is made at high pressure or temperature. DFT can also misrank two forms, as r²SCAN puts rutile above anatase, and hcp Co above bcc.", "In a wide-gap oxide of Ti, V, Nb, Ta, Mo or W, the gap in r²SCAN is typically 0 to 15% below the measured edge of absorption, by our tests."], "structure": {"cell": {"a": 9.362}, "sites": [["Ca", "8c", 0.2501, 0.2501, 0.2501], ["Al", "12d", 0.25, 0.5, 0], ["W", "2a", 0, 0, 0], ["O", "8c", 0.3906, 0.3906, 0.3906], ["O", "24g", 0.1542, 0.1542, 0.458]], "relaxed_in": "r²SCAN", "starting_structure": "a calculated one from the Open Quantum Materials Database"}, "values": {"r²SCAN_gap_without_the_coupling_eV": 4.5, "r²SCAN_gap_with_the_coupling_eV": 4.5, "valence_top_at": "Γ", "conduction_bottom_at": "Γ", "valence_spin_splitting_meV": 0, "valence_spin_splitting_coefficient_α_eV_Å": "under 0.05", "conduction_spin_splitting_meV": 0, "conduction_spin_splitting_coefficient_α_eV_Å": "under 0.05"}, "ground_state": {"method": "r²SCAN", "program": "dft", "energy_above_hull_meV_per_atom": 53, "magnetic_order": "none"}, "notes_on_the_results": {"notes": ["Without the coupling, neither edge is a threefold level that lies clear of the other bands, so no split-off energy is given.", "Spins at the valence edge: the band's two branches lie within 1 meV of each other. Near Γ they have no splitting that is linear in k, or one with a coefficient under 0.05 eV Å.", "Spins at the conduction edge: the band's two branches lie within 1 meV of each other. Near Γ they have no splitting that is linear in k, or one with a coefficient under 0.05 eV Å.", "The remaining notes are on the crystal's structure and ground state.", "Another structure of this formula, one from the Materials Project in space group I-4, lies 17 meV per atom below the crystal."]}, "run_times": {"this_property": ["r²SCAN+SOC single point with band energies (27 atoms, 3×3×3 k-mesh, with a search for the band edges over many further k-points): 53 s on 16 vCPUs (AMD EPYC)."]}}